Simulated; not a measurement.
{"formula": "Cd2TeS", "space_group": "P-4m2", "property": "orbital make-up of the electronic states", "method": {"name": "r²SCAN+rVV10, with Löwdin's projections of the states", "program": "our DFT code", "known_error": "In our tests on 61 crystals, our DFT code and VASP agreed within 0.05 eV on a centre and 1 point on a share nine times in ten, but another choice of orbitals often changes a share by 10 to 60% of itself, and typically moves a centre by 0.1 eV, or by 0.3 for an early metal's d and 0.7 for a metal's p."}, "notes": ["Our DFT code projects the states on free atoms' orbitals, made orthogonal by Löwdin's method, and our own script averages over energy, so counts and shares are approximate.", "A shell's centre is the mean energy of the middle 80% of its filled states, over all its element's atoms, and its marks are the means around their 10% and 90% points. Its count includes its share of the bonds, so a formally empty shell has one too.", "In our tests against measurement (in arXiv:1505.05245 and arXiv:2007.11150), r²SCAN put the d states of Zn and Cd 1.6 to 3.2 eV too high.", "Energies are from the valence-band top, and states are counted down to −17 eV. A shell may have gaps between its marks, so its centre is a mean and needn't be a level. Weight in a distant band can pull a mark far out, and the centre too.", "The shares of the highest filled and the lowest empty state are means over any states that are degenerate with them. Those within 0.3 eV can differ, since a flatter band nearby can outweigh that state.", "These states are calculated without spin–orbit coupling, which would split Te 5p.", "The remaining notes are on the crystal's structure and ground state.", "Without spin–orbit coupling, a narrow gap in r²SCAN+rVV10 of a compound of Sb, Te, Hg or Tl can be too wide as well as too narrow.", "With spin–orbit coupling a gap in r²SCAN+rVV10 is usually too narrow, so it needn't be nearer the real one than the gap without."], "caution": "Some of these results are doubtful; see the notes after them.", "values": {"filled_shells": {"Cd 4d": {"electrons_per_atom": 10.0, "centre_eV": -8.17, "lower_mark_eV": -8.4, "upper_mark_eV": -7.7}, "Te 5s": {"electrons_per_atom": 1.9, "centre_eV": -10.66, "lower_mark_eV": -11.1, "upper_mark_eV": -6.9}, "Te 5p": {"electrons_per_atom": 5.1, "centre_eV": -1.83, "lower_mark_eV": -4.5, "upper_mark_eV": -0.4}, "S 3p": {"electrons_per_atom": 5.2, "centre_eV": -2.57, "lower_mark_eV": -5.0, "upper_mark_eV": -1.1}}, "shares_within_0.3_eV_of_the_valence_band_top_percent": {"Te 5p": 76, "S 3p": 17, "Cd 4d": 4, "the rest": 3}, "shares_within_0.3_eV_of_the_conduction_band_bottom_percent": {"Te 5s": 11, "Te 5p": 5, "S 3p": 4, "the rest": 79}, "shares_of_the_highest_filled_state_percent": {"Te 5p": 73, "S 3p": 20, "Cd 4d": 5, "the rest": 2}, "shares_of_the_lowest_empty_state_percent": {"Te 5s": 13, "the rest": 87}}, "structure": {"cell": {"a": 4.388, "c": 6.136}, "sites": [["Cd", "2g", 0, 0.5, 0.2806], ["Te", "1a", 0, 0, 0], ["S", "1c", 0.5, 0.5, 0.5]], "relaxed_in": "r²SCAN+rVV10", "starting_structure": "a calculated one from the Open Quantum Materials Database"}, "ground_state": {"method": "r²SCAN+rVV10", "program": "our DFT code", "energy_above_hull_meV_per_atom": 39, "magnetic_order": "none"}, "notes_on_the_results": {"notes": ["At the conduction-band bottom the band is so light that few k-points lie near it, so the shares within 0.3 eV of it may be off by 10 points.", "The rest of the states lies in shells that aren't named, such as most elements' outer s, or in no orbital, as between the atoms. At the conduction-band bottom it is so large that the named shells are a poor description. Most metals' empty p shells aren't projected on, so their neighbours' counts and shares take in part of that weight.", "The remaining notes are on the crystal's structure and ground state.", "Another structure of this formula, one from Alexandria in space group I-42d, lies 19 meV per atom below the crystal."]}, "run_times": {"this_property": ["Our DFT code, r²SCAN+rVV10 single point with density of states (4 atoms, 245 k-points, 1,521-point k-mesh for the density of states): 22 s on 4 vCPUs (AMD EPYC)."]}}